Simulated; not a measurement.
{"formula": "La3PTe2", "space_group": "C2/c", "property": "orbital make-up of the electronic states", "method": {"name": "r²SCAN+rVV10, with Löwdin's projections of the states", "program": "our DFT code", "known_error": "In our tests on 61 crystals, our DFT code and VASP agreed within 0.05 eV on a centre and 1 point on a share nine times in ten, but another choice of orbitals often changes a share by 10 to 60% of itself, and typically moves a centre by 0.1 eV, or by 0.3 for an early metal's d and 0.7 for a metal's p."}, "notes": ["Our DFT code projects the states on free atoms' orbitals, made orthogonal by Löwdin's method, and our own script averages over energy, so counts and shares are approximate.", "A shell's centre is the mean energy of the middle 80% of its filled states, over all its element's atoms, and its marks are the means around their 10% and 90% points. Its count includes its share of the bonds, so a formally empty shell has one too.", "Energies are from the Fermi level, and states are counted down to −12 eV, or −17 for La 5d, P 3p, Te 5s and Te 5p. A shell may have gaps between its marks, so its centre is a mean and needn't be a level. Weight in a distant band can pull a mark far out, and the centre too.", "Densities of states are of both spins, and are converged to about 5%, except beside narrow peaks and in dips. Those at the Fermi level are averaged over about 0.1 eV, so beside a steep edge they take in its tail.", "The rest of the states lies in shells that aren't named, such as most elements' outer s, or in no orbital, as between the atoms. Most metals' empty p shells aren't projected on, so their neighbours' counts and shares take in part of that weight.", "The d shell of La is wide enough to take in part of the neighbours' states, so its weight in the filled states and at the Fermi level can be too high.", "The f shell of La is empty in the free atom, so its count is mixed in from other states, and its weight in the filled states and at the Fermi level depends much on the projection.", "These states are calculated without spin–orbit coupling, which would split Te 5p."], "values": {"filled_shells": {"La 5d": {"electrons_per_atom": 2.1, "centre_eV": null, "lower_mark_eV": null, "upper_mark_eV": -0.3}, "La 4f": {"electrons_per_atom": 0.2, "centre_eV": -2.26, "lower_mark_eV": -4.6, "upper_mark_eV": -0.2}, "P 3p": {"electrons_per_atom": 3.8, "centre_eV": -2.69, "lower_mark_eV": -3.5, "upper_mark_eV": -2.3}, "Te 5s": {"electrons_per_atom": 1.6, "centre_eV": -12.08, "lower_mark_eV": -12.3, "upper_mark_eV": -11.8}, "Te 5p": {"electrons_per_atom": 4.4, "centre_eV": -3.83, "lower_mark_eV": -4.7, "upper_mark_eV": -2.9}}, "states_at_the_fermi_level_per_eV_per_atom": 0.48, "mean_states_per_eV_per_atom_in_ranges_from_the_fermi_level": {"−1.5 to 0 eV": 0.22, "−0.3 to 0 eV": 0.45, "0 to 0.3 eV": 0.53, "0 to 1.5 eV": 1.2}, "shares_at_the_fermi_level_percent": {"La 5d": 76, "La 4f": 13, "Te 5p": 4, "P 3p": 2, "the rest": 5}, "states_at_the_fermi_level_per_eV_per_atom_of_its_element": {"La 5d": 0.72, "La 4f": 0.12, "P 3p": 0.061, "Te 5s": 0.003, "Te 5p": 0.062}}, "structure": {"cell": {"a": 7.841, "b": 13.371, "c": 7.67, "beta": 109.43}, "sites": [["La", "4c", 0.25, 0.25, 0], ["La", "8f", 0.2161, 0.0737, 0.4964], ["P", "4e", 0, 0.9125, 0.25], ["Te", "4e", 0, 0.2589, 0.25], ["Te", "4e", 0, 0.5813, 0.25]], "relaxed_in": "r²SCAN+rVV10", "starting_structure": "a calculated one from the Alexandria database"}, "ground_state": {"method": "r²SCAN+rVV10", "program": "our DFT code", "energy_above_hull_meV_per_atom": 26, "magnetic_order": "none"}, "notes_on_the_results": {"notes": ["Part of La 5d lies far down, among the s bands, which pull its lower mark down to −8.4 eV, and can pull its centre too, which comes out at −3.02 eV, so neither is given as a value.", "Within 1.5 eV of the Fermi level the density of states, per eV and atom and averaged over about 0.1 eV, is highest (5.20) at the upper end of that range. Unaveraged, it is under 0.002, as in a gap or a very light band, from about −2.06 to −1.31 eV.", "The remaining notes are on the crystal's structure and ground state.", "Another structure of this formula, one from Alexandria in space group C2/m, lies 26 meV per atom below the crystal."]}, "run_times": {"this_property": ["Our DFT code, r²SCAN+rVV10 single point with density of states (12 atoms, 180 k-points, 900-point k-mesh for the density of states): 49 s on 16 vCPUs (AMD EPYC)."]}}